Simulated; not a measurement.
{"formula": "C3H8Cl5N2NaO2Os", "space_group": "P-1", "property": "surface energy and band edges", "of": {"face": "(1 0 1)", "termination": "H, with O at 0.14 Å beneath it as cut"}, "method": {"name": "r²SCAN+rVV10 on a slab, with HSE06 for the band edges that are marked so", "program": "dft", "known_error": "Magnets with a gap are untested, and on ten faces of other crystals ionisation energies were on average 0.8 eV too low in r²SCAN and 0.4 eV off in HSE06, and up to 1.7 and 1.1 too low."}, "notes": ["The slab was started in the crystal's magnetic order, and no other was tried at the face.", "Layers, chains or molecules can stay where the learned potential left them, with forces under the limit, so the outer atoms' moves are unsure.", "The moments are sizes, for each element's outermost atoms, however deep those lie. Each is within a sphere whose radius is about 0.4 of its atom's shortest bond, so a change in that bond at the face changes the value by that alone.", "The cut breaks 2.0 Na–O (2.39 Å) bonds per nm², besides 2.0 H–Cl (2.32 Å) contacts, for the two new faces together.", "The slab's atoms weren't shaken in DFT, so any distortion that orders the orbitals at the face may have been missed. In our tests with a U on six faces whose ions have a choice of orbitals, shaking lowered two surface energies, by 12 and 23%.", "The slab is bare and stoichiometric. A learned potential (PET-OMat) chose its cut and starting positions, from which r²SCAN+rVV10 relaxed it, with its middle held. A reconstruction may have been missed.", "The values leave out spin–orbit coupling.", "The remaining notes are on the crystal's structure and ground state.", "Without a U, the gap in r²SCAN+rVV10 of a compound with moments on an open d shell can be several times too narrow.", "The magnetic orders were compared without spin–orbit coupling, which is strong on Os, and can change which is lowest.", "r²SCAN+rVV10 can choose the wrong magnetic order, or give one to a crystal that really has none."], "structure": {"cell": {"a": 6.468, "b": 6.711, "c": 13.463, "alpha": 95.71, "beta": 91.5, "gamma": 95.03}, "sites": [["Na", "2i", 0.248, 0.4515, 0.0217], ["Os", "2i", 0.2586, 0.1953, 0.2649], ["C", "2i", 0.059, 0.2461, 0.5622], ["C", "2i", 0.1211, 0.7299, 0.4922], ["C", "2i", 0.2088, 0.2186, 0.4916], ["O", "2i", 0.0826, 0.7386, 0.9973], ["O", "2i", 0.4584, 0.3516, 0.8912], ["N", "2i", 0.0762, 0.7459, 0.5887], ["N", "2i", 0.1256, 0.2246, 0.3993], ["H", "2i", 0.0764, 0.248, 0.642], ["H", "2i", 0.0988, 0.8419, 0.0536], ["H", "2i", 0.1171, 0.8066, 0.9389], ["H", "2i", 0.1709, 0.7285, 0.6482], ["H", "2i", 0.274, 0.6998, 0.4682], ["H", "2i", 0.3697, 0.1928, 0.5009], ["H", "2i", 0.4489, 0.3974, 0.8252], ["H", "2i", 0.4768, 0.2095, 0.8786], ["Cl", "2i", 0.0272, 0.0225, 0.7985], ["Cl", "2i", 0.0863, 0.4639, 0.2167], ["Cl", "2i", 0.4195, 0.1438, 0.1088], ["Cl", "2i", 0.4344, 0.9375, 0.3171], ["Cl", "2i", 0.4677, 0.5673, 0.6751]], "relaxed_in": "r²SCAN+rVV10", "starting_structure": "a measured one from the Crystallography Open Database", "slab": {"atoms": 264, "thickness_A": 17.2, "surface_cell": {"a": 13.42, "b": 16.2, "gamma": 68.5}}}, "values": {"surface_energy_J_per_m2": 0.18, "ionisation_energy_eV": 5.69, "electron_affinity_eV": 5.05, "ionisation_energy_hse06_eV": 6.45, "electron_affinity_hse06_eV": 4.69, "gap_at_face_eV": 0.63, "tensile_surface_stress_averaged_over_directions_N_per_m": 0.0, "outer_atoms_move_out_from_slab_middle_A": {"H": -0.67}, "moment_within_spheres_of_topmost_atoms_μB": {"Os": 0.95}, "their_moment_within_spheres_in_the_crystal_μB": {"Os": 0.94}}, "ground_state": {"method": "r²SCAN+rVV10", "program": "dft", "energy_above_hull_meV_per_atom": 174, "magnetic_order": "antiferromagnetic"}, "run_times": {"this_property": ["The learned potential PET-OMat, first guess at the structure, which DFT may not use (88 atoms): 35 s on 4 vCPUs (AMD EPYC).", "The learned potential PET-OMat, screening and relaxations of candidate slabs, 5 runs: from 10 s (at most 96 atoms) to 29 min (at most 200 atoms, 6 faces) on 16 vCPUs (AMD EPYC), summing to 54 min.", "r²SCAN+rVV10 relaxation in a fixed cell, 7 runs (spin-polarised, cell with vacuum): from 3.8 min (88 atoms, 9 k-points, 18 steps) to 12 min (176 atoms, 4 k-points, 17 steps) on 16 vCPUs (AMD EPYC), summing to 52 min.", "r²SCAN+rVV10 relaxation in a fixed cell, 2 runs (264 atoms, spin-polarised, cell with vacuum): 9.0 min (4 k-points, 7 steps) and 20 min (9 k-points, 8 steps) on 32 vCPUs (Intel Xeon).", "r²SCAN+rVV10 single point, 15 runs (spin-polarised): from 51 s (88 atoms, 4 k-points, cell with vacuum) to 8.6 min (264 atoms, 9 k-points, cell with vacuum) on 16 vCPUs, summing to 52 min.", "r²SCAN+rVV10 single point (264 atoms, 25 k-points, spin-polarised, cell with vacuum): 15 min on 32 vCPUs (Intel Xeon).", "r²SCAN+rVV10 single point with band energies, 5 runs (spin-polarised): from 21 s (88 atoms, 8 k-points, bands at 1 k-point) to 14 min (264 atoms, 9 k-points, bands at 14 k-points, cell with vacuum) on 16 vCPUs (AMD EPYC), summing to 32 min.", "r²SCAN+rVV10 single point with band energies (264 atoms, 25 k-points, bands at 14 k-points, spin-polarised, cell with vacuum): 20 min on 32 vCPUs (Intel Xeon).", "HSE06 single point with band energies (88 atoms, 4 k-points, bands at 5 k-points, spin-polarised): 5.5 min on 32 vCPUs (Intel Xeon).", "HSE06 single point, 4 runs (spin-polarised, cell with vacuum): from 4.2 min (88 atoms, 4 k-points) to 35 min (176 atoms, 4 k-points) on 16 vCPUs (AMD EPYC), summing to 70 min.", "Together these used 106 vCPU-hours.", "These runs were for 4 cuts of its faces together."]}}